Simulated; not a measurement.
{"formula": "YPtAu2", "space_group": "I-4m2", "property": "relaxed structure and formation energy", "method": {"name": "r²SCAN", "program": "dft", "known_error": "On alloys and other crystals with few anions or none in our tests, it missed measured formation enthalpies by 0.05 eV per atom and volumes by 1.5% on average. Its competing phases and elements may have used any of our builds. Put on one zero, their energies agreed within 0.13 meV per atom in nine of ten, but about one magnetic run in fifty ended in another state."}, "notes": ["A learned potential took the relaxation's first steps, and DFT finished it. No distortion of lower symmetry was looked for, except any that an order of spins or orbitals brings, so the crystal may be unstable against one.", "The values with spin–orbit coupling rest on a further run, with no atom moved. All the others leave it out.", "The hull is built from a list of measured and predicted phases of these elements, in the same method. Most of those were relaxed by a learned potential and then loosely by DFT, which in a few left the potential's cell as it was.", "In our tests the cohesive energies of 22 transition metals missed by 0.4 eV per atom on average, and a compound carries its elements' errors in proportion.", "The states at the Fermi level are averaged over about 0.1 eV.", "A label such as Au1 counts that element's sites, in the structure's order.", "The formation energy is relative to hcp Y (ferromagnetic in r²SCAN, unlike the real metal; the moments lower that metal by about 40 meV per Y atom), fcc Pt and fcc Au.", "Our list of phases has no other structure of this formula, so none was compared."], "structure": {"cell": {"a": 4.158, "c": 8.653}, "sites": [["Y", "2a", 0, 0, 0], ["Pt", "2c", 0, 0.5, 0.25], ["Au", "2b", 0, 0, 0.5], ["Au", "2d", 0, 0.5, 0.75]], "relaxed_in": "r²SCAN", "before_relaxation": {"source": "a calculated one from the Alexandria database", "space_group": "I-4m2", "cell": {"a": 4.195, "c": 8.72}, "sites": [["Y", "2a", 0, 0, 0], ["Pt", "2c", 0, 0.5, 0.25], ["Au", "2b", 0, 0, 0.5], ["Au", "2d", 0, 0.5, 0.75]]}}, "values": {"formation_energy_eV_per_atom": -0.798, "energy_above_hull_meV_per_atom": 69, "cohesive_energy_eV_per_atom": 4.96, "band_gap_eV": 0.0, "states_at_fermi_level_per_eV_per_atom": 0.27, "unenhanced_sommerfeld_coefficient_mJ_per_K2_per_mol_of_atoms": 0.64, "density_g_per_cm3": 15.05, "volume_Å3_per_atom": 18.7, "magnetic_order": "none", "formation_energy_with_spin_orbit_eV_per_atom": -0.789, "band_gap_with_spin_orbit_eV": 0.0, "states_at_fermi_level_with_spin_orbit_per_eV_per_atom": 0.3, "dimensions_of_bonding": 3, "is_polar": false, "nearest_neighbours_Å": {"Pt–Au": 2.94, "Y–Au": 2.94}, "neighbours": {"Y": "8 Au (4 at 2.94 and 4 at 3.00 Å) and 4 Pt at 3.00 Å [cuboctahedron]", "Pt": "8 Au (4 at 2.94 and 4 at 3.00 Å) and 4 Y at 3.00 Å [cuboctahedron]", "Au1": "4 Y at 2.94 Å, 4 Pt at 3.00 Å and 4 Au at 3.00 Å [cuboctahedron]", "Au2": "4 Pt at 2.94 Å, 4 Y at 3.00 Å and 4 Au at 3.00 Å [cuboctahedron]"}, "lowest_mixture_of_other_formulas": [{"formula": "YAu3", "space_group": "Pmmn", "share_of_atoms": 0.6, "formation_energy_eV_per_atom": -0.759, "structure_is_from": "the Materials Project"}, {"formula": "Y2Pt5Au", "space_group": "Pbam", "share_of_atoms": 0.4, "formation_energy_eV_per_atom": -1.029, "structure_is_from": "Alexandria"}], "energy_above_that_mixture_meV_per_atom": 69}, "notes_on_the_results": {"notes": ["No lower state came from starting with parallel spins."]}, "run_times": {"relaxation_and_ground_state": ["The learned potential PET-MAD, first guess at the structure, which DFT may not use (4 atoms): 9 s on 4 vCPUs (AMD EPYC).", "r²SCAN single point, 4 runs (4 atoms): from 9 s (400 k-points, light settings) to 13 s (400 k-points, spin-polarised, light settings) on 4 vCPUs (Intel Xeon), summing to 47 s.", "r²SCAN relaxation (4 atoms, 600 k-points, 5 steps): 20 s on 4 vCPUs (Intel Xeon).", "r²SCAN relaxation (4 atoms, 3,200 k-points, 4 steps): 6 s on 16 vCPUs (AMD EPYC).", "r²SCAN single point with band energies (4 atoms, 600 k-points, bands at 278 k-points): 32 s on 4 vCPUs (Intel Xeon).", "r²SCAN single point with density of states (4 atoms, 2,025 k-points): 31 s on 4 vCPUs (Intel Xeon).", "r²SCAN+SOC single point with density of states (4 atoms, 2,025 k-points): 22 s on 16 vCPUs (Intel Xeon).", "Together these used 17 vCPU-minutes."]}}